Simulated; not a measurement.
{"formula": "Ta2NbPt8", "space_group": "C2/m", "property": "orbital make-up of the electronic states", "method": {"name": "r²SCAN, with Löwdin's projections of the states", "program": "our DFT code", "known_error": "In our tests on 61 crystals, our DFT code and VASP agreed within 0.05 eV on a centre and 1 point on a share nine times in ten, but another choice of orbitals often changes a share by 10 to 60% of itself, and typically moves a centre by 0.1 eV, or by 0.3 for an early metal's d and 0.7 for a metal's p."}, "notes": ["Our DFT code projects the states on free atoms' orbitals, made orthogonal by Löwdin's method, and our own script averages over energy, so counts and shares are approximate.", "A shell's centre is the mean energy of the middle 80% of its filled states, over all its element's atoms, and its marks are the means around their 10% and 90% points. Its count includes its share of the bonds, so a formally empty shell has one too.", "Energies are from the Fermi level, and states are counted down to −12 eV, or −17 for Ta 5d and Nb 4d. A shell may have gaps between its marks, so its centre is a mean and needn't be a level. Weight in a distant band can pull a mark far out, and the centre too.", "Densities of states are of both spins, and are converged to about 5%, except beside narrow peaks and in dips. Those at the Fermi level are averaged over about 0.1 eV, so beside a steep edge they take in its tail.", "The rest of the states lies in shells that aren't named, such as most elements' outer s, or in no orbital, as between the atoms. Most metals' empty p shells aren't projected on, so their neighbours' counts and shares take in part of that weight.", "These states are calculated without spin–orbit coupling, which would split Pt 5d and Ta 5d."], "structure": {"cell": {"a": 14.272, "b": 4, "c": 6.442, "beta": 108.11}, "sites": [["Ta", "4i", 0.282, 0, 0.3444], ["Nb", "2a", 0, 0, 0], ["Pt", "4i", 0.1039, 0, 0.4441], ["Pt", "4i", 0.1795, 0, 0.9091], ["Pt", "4i", 0.3586, 0, 0.8098], ["Pt", "4i", 0.4587, 0, 0.2665]], "relaxed_in": "r²SCAN", "starting_structure": "a calculated one from the Alexandria database"}, "values": {"filled_shells": {"Ta 5d": {"electrons_per_atom": 3.8, "centre_eV": -3.85, "lower_mark_eV": -6.7, "upper_mark_eV": -0.8}, "Nb 4d": {"electrons_per_atom": 4.1, "centre_eV": -3.54, "lower_mark_eV": -6.6, "upper_mark_eV": -0.7}, "Pt 5d": {"electrons_per_atom": 8.9, "centre_eV": -4.0, "lower_mark_eV": -6.4, "upper_mark_eV": -1.5}}, "states_at_the_fermi_level_per_eV_per_atom": 0.41, "mean_states_per_eV_per_atom_in_ranges_from_the_fermi_level": {"−1.5 to 0 eV": 0.62, "−0.3 to 0 eV": 0.38, "0 to 0.3 eV": 0.62, "0 to 1.5 eV": 0.65}, "shares_at_the_fermi_level_percent": {"Pt 5d": 45, "Ta 5d": 26, "Nb 4d": 13, "the rest": 16}, "states_at_the_fermi_level_per_eV_per_atom_of_its_element": {"Ta 5d": 0.6, "Nb 4d": 0.57, "Pt 5d": 0.25}}, "ground_state": {"method": "r²SCAN", "program": "our DFT code", "energy_above_hull_meV_per_atom": 63, "magnetic_order": "none"}, "notes_on_the_results": {"notes": ["Within 1.5 eV of the Fermi level the density of states, per eV and atom and averaged over about 0.1 eV, is highest (0.92) at −0.90 eV. Within 1.5 eV of the Fermi level it is lowest (0.36) at −0.25 eV."]}, "run_times": {"this_property": ["Our DFT code, r²SCAN single point with density of states (11 atoms, 486 k-points, 3,179-point k-mesh for the density of states): 50 s on 16 vCPUs (AMD EPYC)."]}}